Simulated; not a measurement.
{"formula": "V12FeGa3", "space_group": "Pmmm", "property": "Bader charges", "method": {"name": "r²SCAN, with Bader's analysis of the density", "program": "our DFT code", "known_error": "In our tests on over 100 crystals, our DFT code's and VASP's mean charges of an element differed by 0.01 e in the median, and by about 0.3 e at most, in perchlorates, where our DFT code's match a calculation with all the electrons."}, "notes": ["A Bader charge is not an oxidation state: in a salt it's usually smaller, and in an alloy it also counts how the atoms share the space.", "Our own script averages the atoms' charges, and gives any maximum of the density on a bond between two like atoms of a non-metal or metalloid to those atoms.", "Electrons between the atoms, as in an electride, count as an atom's unless the density has a maximum there.", "The remaining notes are on the crystal's structure and ground state.", "r²SCAN puts the magnetic metals Cr, Fe and Co too low in energy beside many of their compounds, so one that has been made can seem unstable, most of all where that element is among its competing phases.", "r²SCAN can give a metal moments that are too large, or that the real one lacks, and can choose the wrong order."], "structure": {"cell": {"a": 4.703, "b": 4.739, "c": 9.469}, "sites": [["V", "2i", 0.2574, 0, 0], ["V", "2j", 0.2487, 0, 0.5], ["V", "2r", 0, 0.5, 0.1164], ["V", "2r", 0, 0.5, 0.3692], ["V", "4v", 0.5, 0.258, 0.2444], ["Fe", "1f", 0.5, 0.5, 0], ["Ga", "1h", 0.5, 0.5, 0.5], ["Ga", "2q", 0, 0, 0.2495]], "relaxed_in": "r²SCAN", "starting_structure": "a calculated one from the Alexandria database"}, "values": {"mean_charges_e": {"V": 0.41, "Fe": -1.37, "Ga": -1.18}, "mean_basin_volumes_Å3": {"V": 12.0, "Fe": 16.1, "Ga": 17.0}}, "ground_state": {"method": "r²SCAN", "program": "our DFT code", "energy_above_hull_meV_per_atom": 30, "magnetic_order": "ferrimagnetic"}, "run_times": {"this_property": ["Our DFT code, r²SCAN single point with Bader charges (16 atoms, 448 k-points, spin-polarised): 93 s on 16 vCPUs (AMD EPYC)."]}}